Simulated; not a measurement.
{"formula": "NbF5", "space_group": "C2/m", "property": "electric field gradients and quadrupole couplings", "method": {"name": "r²SCAN+rVV10", "program": "dft", "known_error": "In our tests on 74 crystals, 83 quadrupole couplings of various elements lay typically 10% from the measured ones, and within 25% four times in five, though small ones can be far off."}, "notes": ["The gradients are for atoms at rest. Vzz is the tensor's principal value of largest size. A coupling is the size of eQVzz/h, for the isotope's tabulated quadrupole moment Q (Stone, IAEA, INDC(NDS)-0833, 2021). A site's number counts its element's sites in the structure's order.", "The remaining notes are on the crystal's structure and ground state.", "In a crystal of molecules, the gap in r²SCAN+rVV10 was typically 35 to 45% narrower than by G₀W₀ in our tests."], "structure": {"cell": {"a": 9.361, "b": 14.164, "c": 4.869, "beta": 98.75}, "sites": [["Nb", "4g", 0, 0.2061, 0], ["Nb", "4i", 0.2633, 0, 0.7387], ["F", "4i", 0.1273, 0, 0.4196], ["F", "4i", 0.3497, 0, 0.1117], ["F", "8j", 0.1138, 0.1873, 0.3436], ["F", "8j", 0.1218, 0.2911, 0.8718], ["F", "8j", 0.1237, 0.0966, 0.8788], ["F", "8j", 0.1277, 0.4017, 0.3585]], "relaxed_in": "r²SCAN+rVV10", "starting_structure": "a calculated one from the Materials Project"}, "values": {"sites": {"Nb1": {"Vzz_1e21_V_per_m2": -13.6, "asymmetry": 0.19, "Vzz_axis": "towards a neighbouring F", "isotope": "93Nb", "quadrupole_coupling_size_MHz": 106, "highest_NQR_line_MHz": 17.5}, "Nb2": {"Vzz_1e21_V_per_m2": -13.1, "asymmetry": 0.29, "Vzz_axis": "towards a neighbouring F", "isotope": "93Nb", "quadrupole_coupling_size_MHz": 101, "highest_NQR_line_MHz": 16.7}, "F1": {"Vzz_1e21_V_per_m2": 4.33, "asymmetry": 0.28}, "F2": {"Vzz_1e21_V_per_m2": 4.15, "asymmetry": 0.1}, "F3": {"Vzz_1e21_V_per_m2": 3.87, "asymmetry": 0.29}, "F4": {"Vzz_1e21_V_per_m2": 3.69, "asymmetry": 0.52}, "F5": {"Vzz_1e21_V_per_m2": 10.5, "asymmetry": 0.32}, "F6": {"Vzz_1e21_V_per_m2": 3.67, "asymmetry": 0.5}}}, "ground_state": {"method": "r²SCAN+rVV10", "program": "dft", "energy_above_hull_meV_per_atom": 0, "magnetic_order": "none"}, "notes_on_the_results": {"notes": ["By Löwdin's projections, Nb1's d orbitals hold 2.65 electrons, and dxy + dx²−y² − (dxz + dyz)/2 − dz² is −0.08, with z along the axis of Vzz; Nb2's d orbitals hold 2.65 electrons, and dxy + dx²−y² − (dxz + dyz)/2 − dz² is −0.08, with z along the axis of Vzz. These counts move charge from anions to cations, so they compare only between sites with like neighbours, and to about 0.03 electron. A positive imbalance makes Vzz more positive, but uneven p orbitals, which aren't counted, often outweigh it."]}, "run_times": {"this_property": ["r²SCAN+rVV10 single point with electric field gradients (24 atoms, 128 k-points): 17 s on 16 vCPUs (AMD EPYC).", "r²SCAN+rVV10 single point (24 atoms, 128 k-points): 19 s on 16 vCPUs (AMD EPYC).", "Together these used 9.6 vCPU-minutes."]}}